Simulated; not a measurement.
{"formula": "Ca2ZnSi2O7", "space_group": "P-42_1m", "property": "relaxed structure and ground state", "method": {"name": "BLYP", "program": "dft", "in_general": "The crystal is relaxed with density functional theory in a plane-wave PAW code, using BLYP, a GGA functional, with spin. DFT starts from a learned potential's guess (PET-MAD or PET-OMat) where that lies near the starting structure, and from the starting structure too where the guess goes far. A few collinear magnetic orders are tried wherever a moment survives, and the relaxation keeps the starting symmetry unless such an order lowers it. All this is at 0 K, for perfectly ordered crystals, without zero-point energy, spin–orbit coupling, a Hubbard U or long-range dispersion forces."}, "structure": {"cell": {"a": 7.963, "c": 5.104}, "sites": [["Ca", "4e", 0.1716, 0.6716, 0.5005], ["Zn", "2a", 0, 0, 0], ["Si", "4e", 0.3597, 0.8597, 0.0661], ["O", "2c", 0, 0.5, 0.8179], ["O", "4e", 0.357, 0.857, 0.7503], ["O", "8f", 0.0825, 0.1869, 0.7814]], "relaxed_in": "BLYP", "starting_structure": "a measured one from the Crystallography Open Database", "before_relaxation": {"space_group": "P-42_1m", "cell": {"a": 7.828, "c": 5.014}, "sites": [["Ca", "4e", 0.1678, 0.6678, 0.4939], ["Zn", "2a", 0, 0, 0], ["Si", "4e", 0.3607, 0.8607, 0.0606], ["O", "2c", 0, 0.5, 0.8229], ["O", "4e", 0.36, 0.86, 0.7449], ["O", "8f", 0.0818, 0.1885, 0.7847]]}}, "values": {"volume_Å3_per_atom": 13.48, "density_g_per_cm3": 3.22, "formation_energy_eV_per_atom": -2.849, "band_gap_eV": 4.1, "least_direct_gap_eV": 4.43, "magnetic_order": "none"}, "measured": ["Measured at an unlisted temperature: a = 7.828 Å and c = 5.014 Å (Louisnathan, Zeitschrift für Kristallographie 130, 427, 1969; COD 9008187). The relaxed volume is 5.3% larger. In the measured cell, the relaxed fractional coordinates put every atom within 0.06 Å of its measured place."], "notes_on_the_results": {"notes": ["Relaxed Ca₂ZnSi₂O₇: space group P-42_1m, 24 atoms in the primitive cell, 13.48 Å³ per atom, 3.22 g/cm³", "Neighbours: Ca has 8 O at 2.43 to 2.82 Å. Zn has 4 O at 1.97 Å [ZnO₄ tetrahedron]. Si has 4 O (1 at 1.61, 2 at 1.65 and 1 at 1.69 Å) [SiO₄ tetrahedron, angles 102 to 118°]. O1 has 2 Si at 1.69 Å (139° apart) and 2 Ca at 2.52 Å. O2 has 1 Si at 1.61 Å and 3 Ca (1 at 2.45 and 2 at 2.82 Å). O3 has 1 Si at 1.65 Å, 1 Zn at 1.97 Å (Si–O–Zn 117°) and 2 Ca at 2.43 and 2.72 Å. The shortest Ca–Si distance is 3.07 Å, Zn–Si 3.09 Å, Si–Si 3.16 Å, Ca–Ca 3.87 Å and Ca–Zn 3.90 Å.", "Formation energy: −2.849 eV per atom, from fcc Ca (space group Fm-3m), hcp Zn (space group P6_3/mmc), Si (space group Fd-3m) and O₂ molecules.", "Magnetism: no moments survive from a start with parallel spins.", "Band gap (BLYP): 4.10 eV, indirect, from Z to Γ. The least direct gap is 4.43 eV, at Γ."]}, "run_times": {"this_calculation": ["The learned potential PET-MAD, first guess at the structure, which DFT may not use (24 atoms): 10 s on 4 vCPUs (Intel Xeon).", "BLYP single point, 2 runs (24 atoms): 21 s (45 k-points, spin-polarised) and 23 s (128 k-points) on 4 vCPUs (Intel Xeon).", "BLYP relaxation (24 atoms, 45 k-points, 7 steps): 27 s on 4 vCPUs (Intel Xeon).", "BLYP single point with band energies, 3 runs (24 atoms, 24 k-points): from 15 s (bands at 7 k-points) to 30 s (bands at 38 k-points) on 4 vCPUs (Intel Xeon), summing to 62 s.", "Together these used 9.5 vCPU-minutes."]}}